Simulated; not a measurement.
{"formula": "Y2Fe3Si5", "space_group": "P4/mnc", "property": "Bader charges", "method": {"name": "r²SCAN, with Bader's analysis of the density", "program": "our DFT code", "known_error": "In our tests on over 100 crystals, our DFT code's and VASP's mean charges of an element differed by 0.01 e in the median, and by about 0.3 e at most, in perchlorates, where our DFT code's match a calculation with all the electrons."}, "notes": ["Sites are numbered by element in the order of the structure's list, and are given only where an element's atoms differ by 0.05 e or more.", "A Bader charge is not an oxidation state: in a salt it's usually smaller, and in an alloy it also counts how the atoms share the space.", "Our own script averages the atoms' charges, and gives any maximum of the density on a bond between two like atoms of a non-metal or metalloid to those atoms.", "Electrons between the atoms, as in an electride, count as an atom's unless the density has a maximum there.", "The remaining notes are on the crystal's structure and ground state.", "r²SCAN puts the magnetic metals Cr, Fe and Co too low in energy beside many of their compounds, so one that has been made can seem unstable, most of all where that element is among its competing phases.", "r²SCAN can give a metal moments that are too large, or that the real one lacks, and can choose the wrong order."], "values": {"mean_charges_e": {"Y": 1.62, "Fe": -0.42, "Si": -0.4}, "charges_of_unlike_sites_e": {"Si1": -0.55, "Si2": -0.46, "Si3": -0.26}, "mean_basin_volumes_Å3": {"Y": 14.1, "Fe": 12.9, "Si": 15.8}}, "structure": {"cell": {"a": 10.304, "c": 5.504}, "sites": [["Y", "8h", 0.0689, 0.2371, 0], ["Fe", "4d", 0, 0.5, 0.25], ["Fe", "8h", 0.3539, 0.6241, 0], ["Si", "4e", 0, 0, 0.2756], ["Si", "8g", 0.1777, 0.6777, 0.25], ["Si", "8h", 0.1785, 0.4802, 0]], "relaxed_in": "r²SCAN", "starting_structure": "a calculated one from the Materials Project"}, "ground_state": {"method": "r²SCAN", "program": "our DFT code", "energy_above_hull_meV_per_atom": 6, "magnetic_order": "antiferromagnetic"}, "run_times": {"this_property": ["Our DFT code, r²SCAN single point with Bader charges (80 atoms, 80 k-points, spin-polarised): 11 min on 16 vCPUs (AMD EPYC)."]}}